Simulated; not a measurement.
{"title": "Co-reactant's ligand exchange, on α-cristobalite SiO₂(101) with 4.9 single silanols per nm²: first SiH₂(NEt₂)₂ binds at O–H and loses NEt₂ as HNEt₂; then H₂O replaces the grafted group's NEt₂ with OH, releasing HNEt₂; and in this step H₂O replaces the grafted group's H with OH, releasing H₂", "sort": "co-reactant's ligand exchange", "process": "Steps of this sort occur in a co-reactant's half-cycle of atomic layer deposition. These molecules and this surface are one of many combinations that were calculated for comparison, and need not be a working process.", "equation": "O–SiH₂(OH)* + H₂O → O–SiH(OH)₂* + H₂", "notation": "A star marks what is bound to the surface. The atoms before a grafted atom count the surface's hydrogens that its ligands have taken, and it may be bonded to more. NEt₂ is diethylamido.", "surface": "α-cristobalite SiO₂(101) with 4.9 single silanols per nm², carrying the product of O–H* + SiH₂(NEt₂)₂ → O–SiH₂(NEt₂)* + HNEt₂, and then of O–SiH₂(NEt₂)* + H₂O → O–SiH₂(OH)* + HNEt₂. Its Si atom is bonded to one O of the face's own", "molecules": ["SiH₂(NEt₂)₂, bis(diethylamino)silane (BDEAS)", "H₂O, water", "H₂, hydrogen"], "method": {"slab": "The slab was cut from the bulk crystal, with two sheets of tetrahedra. Its lowest layers are held at the bulk's places, and their cut bonds are capped with H. Its top was annealed with the learned potential PET-MAD-S 1.6, and r²SCAN+rVV10 then chose among several forms. The cell has r²SCAN+rVV10's own lattice constants. For this record DFT relaxed all but the 40 held atoms of the slab's 116 (Si₃₃H₁₈O₆₅), in a periodic cell of 12.86 by 12.86 Å at 99° (1.63 nm²) that is 27.5 Å high. Any DFT that went into making the slab beforehand, as for its lattice constants, was done in our DFT code, another plane-wave PAW code.", "dft": "Plane-wave PAW DFT in VASP 6.6.1, with a cutoff of 500 eV, the Γ point alone, Gaussian smearing of 0.01 eV and a dipole correction. Each gas is one molecule in a box, at the same cutoff. The PAW datasets are VASP's H_GW, O_GW_new and Si, whose projectors are applied in real space on slabs. Structures were converged on r²SCAN+rVV10's own forces, to 0.03 eV/Å unless a doubt says otherwise, by our optimiser, in which a learned potential only chooses the next point. Each energy is then a single point from a fresh start, with its total moment held at a whole number. Where a closed shell on a slab had orbitals that polarise easily, or a narrow gap, a start with opposed moments was tried too, and a triplet if that won, if the gap was narrow or, in r²SCAN+rVV10, if one atom had filled and empty levels close together. A molecule with a small gap was tried at other total moments. Other methods began from r²SCAN+rVV10's moments, and on a slab kept an open shell's total. The lowest state is given, and that search can miss a lower one. The values in HSE06-D3(BJ), rev-vdW-DF2 and RPBE are such single points on r²SCAN+rVV10's structures, and not those methods' own minima or saddles. RPBE has no dispersion term, so can put a state that dispersion binds, as it does a large adsorbed molecule, far too high. Short launches in RPBE start each run, seed its spins, and print the charges of r²SCAN+rVV10's orbitals, which they then hold still. Their energies and forces, of which VASP can warn, aren't used.", "search": "Paths were searched with the potential PET-MAD (PET-MAD-S 1.6, learned from r²SCAN without spin), with D3(BJ) added. From 5 choices of reacting atoms it relaxed 202 poses with the bonds half made, tried to climb from 32 of them to saddles, and drove the bonds from 20 other starts, and found 51 paths, repeats included. The choices were of these sorts: at the grafted Si, with the molecule's hydrogen going straight to the H; at the grafted Si, with the molecule's proton passed on by an OH bonded to one Si. A second learned potential made 175 further searches for saddles and relaxed 200 poses of the adsorbed gas. 5 of the lowest paths were then tried in DFT. The record gives one that runs downhill from the gas if there is one, and otherwise the lowest, preferring those without side reactions. Each saddle has a negative curvature in DFT, and was followed down on both sides. A lower path, or another reaction altogether, may exist. Any barrier between the gas and the path's start wasn't searched for in DFT.", "clusters": "A value “on a cluster” is the slab's in HSE06-D3(BJ), plus the named method's less HSE06-D3(BJ)'s on H10O4Si2, which is cut from each structure around the reacting atoms, with H on its 4 cut bonds. A gas is its own cluster. Those runs are PySCF's, all-electron and scalar-relativistic (X2C), with density fitting and no counterpoise correction. The functionals are in x2c-TZVPPall with added diffuse functions, and the VV10 and rVV10 terms are evaluated on densities that were converged without them. CCSD(T) is on restricted Hartree–Fock orbitals in x2c-TZVPPall, with a frozen core, and without the empty natural orbitals that MP2 and HSE06 hardly fill. MP2 adds those orbitals and the step to x2c-QZVPPall with diffuse functions, without extrapolating. Whatever the cluster leaves out, such as most of a molecule's binding by dispersion, stays the hybrid's. As a test of the cut, the change from r²SCAN+rVV10 to HSE06-D3(BJ) in the barrier differs by 0.03 eV between cluster and slab, or 2% of that value. In six other cases, ωB97M-V's values on a cluster lay a mean 0.07 eV (6%) from its values on the whole slab in our DFT code, mostly binding more, and 0.19 eV (25%) for one adsorption.", "zero_point_terms": "They are harmonic, from the vibrations of 12 atoms at and around the reacting bonds, with all the others held. Each is for r²SCAN+rVV10's own states, and needn't suit a method whose value is between others. DFT's are from central differences of 0.03 Å, which soften the turning of an X–H, so that a free H₂'s or HF's reads up to about 200i cm⁻¹. "}, "known_errors": ["This sort of step missed our check against measurements. Against 4 measured apparent activation energies, of silanes with silica's OH and of water with Al–CH₃, with zero-point terms added, r²SCAN+rVV10 was off by 0.27 eV on average (31% of their mean size), and too low in 2. On the same structures the error was 0.26 eV (30%) in HSE06-D3(BJ), 0.28 eV (33%) in rev-vdW-DF2, 0.48 eV (56%) in RPBE. Of 5 differences over 0.3 eV between those cases, r²SCAN+rVV10 had the right sign in 3, and was off by 0.45 eV (55%) on average. One reference was measured in supercritical CO₂, and one is our slope through two measured rates. No barrier of a metal precursor, or on a nitride, was checked. As a rough test of energies, one molecule's ligand exchanges in r²SCAN+rVV10 released this share of a whole cycle's measured heat, which includes the film's condensation: 72% for Al₂O₃. These checks, and any counts of repeated searches, are from calculations in our DFT code, another code. On our DFT code's structures for 81 cases, VASP's barriers and energies differed from that code's by a mean 0.016 eV in r²SCAN+rVV10 (1.4% of their mean size), by 0.009 eV or less in HSE06-D3(BJ) and RPBE (under 1%), and by 0.031 eV in rev-vdW-DF2 (3%). In the 38 quickest of 64 cases that were repeated whole, r²SCAN+rVV10's values differed by a median 0.013 eV (1%). But three of those searches ended with another path or site, and had values up to fourfold, or 1.5 eV, apart.", "In 97 random steps of this kind, searched with one potential, a second search with twice the tries found a path more than 0.1 eV lower, or one with no barrier, in 16, where barriers averaged 0.9 eV. Three slower ones hadn't ended, and neither search can find a mechanism that wasn't among its routes.", "In our DFT code, a finer k-mesh moved barriers and reaction energies by under 0.01 eV on average (under 1%), and by 0.17 eV at most.", "Energies are electronic ones, extrapolated to no smearing, with no zero-point, thermal or entropy terms and no spin–orbit coupling. They hold for this slab and coverage, and the slab's size wasn't varied for this case."], "doubts": ["Some of these results are doubtful; see the notes after them."], "reacting_bonds": {"site_and_mechanism": "at the grafted Si, with the molecule's proton passed on by an OH bonded to one Si", "bonds_to_form": ["Si112–O117", "H118–O98", "H102–H114"], "bonds_to_break": ["O117–H118", "O98–H102", "Si112–H114"]}, "outcome": "One saddle was found on the path.", "values": [{"quantity": "barrier", "definition": "The energy of the saddle less that of the adsorbed complex. The path itself starts 0.45 eV above the latter, and no barrier between those two was calculated.", "eV": {"r²SCAN+rVV10": 1.39, "CCSD(T) on a cluster": 1.8, "HSE06-D3(BJ)": 1.55, "rev-vdW-DF2": 1.42, "RPBE": 1.7, "ωB97M-V on a cluster": 1.71}, "agreement": "The slab's 3 methods with dispersion span 0.16 eV, or 12% of r²SCAN+rVV10's value.", "zero_point_term_to_add_eV": {"r²SCAN+rVV10": -0.13}}, {"quantity": "saddle's energy from the gas", "definition": "The energy of the saddle less that of the reactants apart. It's negative where the saddle lies below the gas's level.", "eV": {"r²SCAN+rVV10": 0.62, "CCSD(T) on a cluster": 1.05, "HSE06-D3(BJ)": 0.79, "rev-vdW-DF2": 0.7, "RPBE": 1.29, "ωB97M-V on a cluster": 0.95}, "agreement": "The slab's 3 methods with dispersion agree on the sign, and span 0.17 eV, or 27% of r²SCAN+rVV10's value. RPBE, without dispersion, has the same sign as r²SCAN+rVV10.", "zero_point_term_to_add_eV": {"r²SCAN+rVV10": -0.02}}, {"quantity": "reverse barrier", "definition": "The energy of the saddle less that of the path's end.", "eV": {"r²SCAN+rVV10": 1.96, "CCSD(T) on a cluster": 2.34, "HSE06-D3(BJ)": 2.01, "rev-vdW-DF2": 1.93, "RPBE": 2.12, "ωB97M-V on a cluster": 2.24}, "agreement": "The slab's 3 methods with dispersion span 0.08 eV, or 4% of r²SCAN+rVV10's value.", "zero_point_term_to_add_eV": {"r²SCAN+rVV10": 0.06}}, {"quantity": "adsorption energy", "definition": "The energy of the adsorbed complex less that of the reactants apart. It's negative where the gas binds, before it reacts. Only places near the reacting sites were searched.", "eV": {"r²SCAN+rVV10": -0.77, "CCSD(T) on a cluster": -0.75, "HSE06-D3(BJ)": -0.76, "rev-vdW-DF2": -0.72, "RPBE": -0.41, "ωB97M-V on a cluster": -0.76}, "agreement": "The slab's 3 methods with dispersion agree on the sign, and span 0.05 eV, or 6% of r²SCAN+rVV10's value. RPBE, without dispersion, has the same sign as r²SCAN+rVV10.", "zero_point_term_to_add_eV": {"r²SCAN+rVV10": 0.11}}, {"quantity": "reaction energy", "definition": "The energy of the products apart less that of the reactants apart. It's negative where the step releases energy. The surface after was relaxed from this path's end, and may not be in its lowest form.", "eV": {"r²SCAN+rVV10": -1.29, "CCSD(T) on a cluster": -1.22, "HSE06-D3(BJ)": -1.14, "rev-vdW-DF2": -1.18, "RPBE": -0.86, "ωB97M-V on a cluster": -1.22}, "agreement": "The slab's 3 methods with dispersion agree on the sign, and span 0.15 eV, or 12% of r²SCAN+rVV10's value. RPBE, without dispersion, has the same sign as r²SCAN+rVV10.", "zero_point_term_to_add_eV": {"r²SCAN+rVV10": -0.12}}, {"quantity": "reaction energy before anything leaves", "definition": "The energy of the path's end less that of the reactants apart.", "eV": {"r²SCAN+rVV10": -1.35, "CCSD(T) on a cluster": -1.29, "HSE06-D3(BJ)": -1.22, "rev-vdW-DF2": -1.23, "RPBE": -0.83, "ωB97M-V on a cluster": -1.29}, "agreement": "The slab's 3 methods with dispersion agree on the sign, and span 0.13 eV, or 10% of r²SCAN+rVV10's value. RPBE, without dispersion, has the same sign as r²SCAN+rVV10.", "zero_point_term_to_add_eV": {"r²SCAN+rVV10": -0.07}}, {"quantity": "desorption energy of what leaves", "definition": "The energy of the products apart less that of the path's end. It includes the surface's relaxation afterwards, and no barrier to it was searched for.", "eV": {"r²SCAN+rVV10": 0.06, "CCSD(T) on a cluster": 0.07, "HSE06-D3(BJ)": 0.08, "rev-vdW-DF2": 0.05, "RPBE": -0.03, "ωB97M-V on a cluster": 0.07}, "agreement": "The slab's 3 methods with dispersion agree on the sign, and span 0.03 eV.", "zero_point_term_to_add_eV": {"r²SCAN+rVV10": -0.05}}], "rate_constants": {"about": "log₁₀ of rates in s⁻¹ over one saddle at one site, by harmonic transition-state theory. Each takes its method's energies, and r²SCAN+rVV10's quantum vibrations of the atoms that the zero-point terms cover, with those under 50 cm⁻¹ raised to that. The spread is that of the methods with dispersion. It isn't the whole error, since tunnelling, other paths, anharmonic motion and the other atoms' entropy are left out. None is given where a barrier is too low for the theory, or from a molecule that the method binds by under 3kT. They haven't been checked against measurements, and aren't rates of growth or etching.", "tables": [{"of": "From the gas over the saddle. It's for a free site and an ideal gas at 1 Torr, and holds while adsorbed molecules mostly desorb again. None is given where they would mostly fill the site.", "rates": [{"celsius": 100, "log10_per_second": {"r²SCAN+rVV10": -7.0, "CCSD(T) on a cluster": -12.8, "HSE06-D3(BJ)": -9.3, "rev-vdW-DF2": -8.1, "RPBE": -16.1, "ωB97M-V on a cluster": -11.6}, "spread_in_decades": 5.8}, {"celsius": 200, "log10_per_second": {"r²SCAN+rVV10": -5.5, "CCSD(T) on a cluster": -10.1, "HSE06-D3(BJ)": -7.3, "rev-vdW-DF2": -6.4, "RPBE": -12.7, "ωB97M-V on a cluster": -9.1}, "spread_in_decades": 4.6}, {"celsius": 300, "log10_per_second": {"r²SCAN+rVV10": -4.5, "CCSD(T) on a cluster": -8.3, "HSE06-D3(BJ)": -6.0, "rev-vdW-DF2": -5.3, "RPBE": -10.5, "ωB97M-V on a cluster": -7.5}, "spread_in_decades": 3.8}, {"celsius": 400, "log10_per_second": {"r²SCAN+rVV10": -3.8, "CCSD(T) on a cluster": -7.0, "HSE06-D3(BJ)": -5.1, "rev-vdW-DF2": -4.5, "RPBE": -8.9, "ωB97M-V on a cluster": -6.4}, "spread_in_decades": 3.2}]}, {"of": "From the adsorbed complex over the saddle. The molecule can desorb instead, so this doesn't rank gases by how readily they react.", "rates": [{"celsius": 100, "log10_per_second": {"r²SCAN+rVV10": -5.6, "CCSD(T) on a cluster": -11.2, "HSE06-D3(BJ)": -7.8, "rev-vdW-DF2": -6.0, "RPBE": -9.8, "ωB97M-V on a cluster": -10.0}, "spread_in_decades": 5.6}, {"celsius": 200, "log10_per_second": {"r²SCAN+rVV10": -2.1, "CCSD(T) on a cluster": -6.5, "HSE06-D3(BJ)": -3.8, "rev-vdW-DF2": -2.5, "RPBE": -5.5, "ωB97M-V on a cluster": -5.6}, "spread_in_decades": 4.4}, {"celsius": 300, "log10_per_second": {"r²SCAN+rVV10": 0.1, "CCSD(T) on a cluster": -3.5, "HSE06-D3(BJ)": -1.3, "rev-vdW-DF2": -0.2, "RPBE": -2.6, "ωB97M-V on a cluster": -2.7}, "spread_in_decades": 3.6}, {"celsius": 400, "log10_per_second": {"r²SCAN+rVV10": 1.7, "CCSD(T) on a cluster": -1.4, "HSE06-D3(BJ)": 0.5, "rev-vdW-DF2": 1.5, "RPBE": -0.7, "ωB97M-V on a cluster": -0.7}, "spread_in_decades": 3.1}]}]}, "notes": ["A separate search over sites and conformers found no product of this equation alone that lies more than 0.05 eV below this path's.", "HSE06-D3(BJ)'s exact exchange is on VASP's coarser grid (PRECFOCK = Fast). "], "states": {"about": "All of these are r²SCAN+rVV10's, unless a key names another method. An atom's number is its place in the cell, and a bonded neighbour is any atom within about 1.3 times the sum of the covalent radii, which at a saddle can be a mere contact. Energies count from the surface before the step, with any arriving gas far away. An imaginary wavenumber is from DFT's curvature along a direction that the optimiser's model gave, so its size is roughly a lower limit. Stiff vibrations are the harmonic ones above 1300 cm⁻¹, of the atoms around the reacting bonds alone. A slab's gap and edges are those of the whole thin slab at its k-points, surface states and underside included, so they aren't the material's own. Where a molecule has no bound empty level, its LUMO is a state of its box. The dipole is the whole cell's, and is positive where its positive end is on top. Bader's charges are from VASP's smooth valence density, in basins that critic2 found, and in tests lay up to 0.23 e from those of our DFT code (about 6% of Si's, and 10% of H's). ", "in_order": [{"state": "the surface before the step", "is": "a minimum", "lengths_Å": {"H102–H114": 3.06, "O98–H102": 0.98, "Si112–H114": 1.47}, "stiff_vibrations_per_cm": [2245, 2265, 3432, 3609], "bonded_neighbours_Å": {"O98": "H102 0.98, Si74 1.62", "H102": "O98 0.98", "Si112": "H114 1.47, H113 1.48, O105 1.62, O115 1.65", "H114": "Si112 1.47"}, "bader_charges_e": {"O98": -1.52, "H102": 0.7, "Si112": 2.93, "H114": -0.65}, "gap_eV": {"r²SCAN+rVV10": 6.57, "HSE06-D3(BJ)": 7.48}, "band_edges_from_the_vacuum_eV": {"r²SCAN+rVV10": {"highest_filled": -8.07, "lowest_empty": -1.51}, "HSE06-D3(BJ)": {"highest_filled": -8.81, "lowest_empty": -1.33}}, "dipole_e_Å": -0.04}, {"state": "the arriving gas", "is": "a molecule of H₂O", "lengths_Å": {"O117–H118": 0.96}, "stiff_vibrations_per_cm": [1629, 3778, 3882], "bonded_neighbours_Å": {"O117": "H118 0.96, H119 0.96", "H118": "O117 0.96"}, "bader_charges_e": {"O117": -1.25, "H118": 0.62}, "homo_lumo_gap_eV": {"r²SCAN+rVV10": 7.19, "HSE06-D3(BJ)": 7.95}}, {"state": "the adsorbed complex", "is": "a minimum off the path, the lowest that was found with the gas whole, which may lie at another site", "energy_eV": -0.77, "lengths_Å": {"O117–H118": 0.96, "O117–H101": 1.79, "H119–O99": 1.81}, "stiff_vibrations_per_cm": [1651, 2239, 2257, 3413, 3424, 3507, 3830], "bonded_neighbours_Å": {"O99": "H103 0.97, Si75 1.64", "H101": "O97 0.98", "O117": "H118 0.96, H119 0.98", "H118": "O117 0.96", "H119": "O117 0.98"}, "bader_charges_e": {"O99": -1.5, "H101": 0.7, "O117": -1.33, "H118": 0.66, "H119": 0.7, "sum over the atoms from the gas": 0.03}, "gap_eV": {"r²SCAN+rVV10": 6.49, "HSE06-D3(BJ)": 7.33}, "dipole_e_Å": 0.2}, {"state": "the path's start", "is": "a minimum", "energy_eV": -0.32, "lengths_Å": {"Si112–O117": 2.96, "H118–O98": 2.03, "H102–H114": 4.85, "O117–H118": 0.97, "O98–H102": 0.96, "Si112–H114": 1.46}}, {"state": "the saddle", "is": "a saddle", "energy_eV": 0.62, "lengths_Å": {"Si112–O117": 1.75, "H118–O98": 1.42, "H102–H114": 1.02, "O117–H118": 1.07, "O98–H102": 1.2, "Si112–H114": 1.79}, "angles_deg": {"H118–O117–Si112": 114, "H114–Si112–O117": 82, "O117–H118–O98": 159, "H102–O98–H118": 76, "O98–H102–H114": 162, "Si112–H114–H102": 119}, "imaginary_wavenumber_per_cm": 913, "stiff_vibrations_per_cm": [1489, 1742, 1761, 2154, 2272, 3019, 3826], "bonded_neighbours_Å": {"O98": "H102 1.20, Si74 1.62", "H102": "O98 1.20", "Si112": "H113 1.47, H114 1.79, O105 1.63, O115 1.70, O117 1.75", "H114": "Si112 1.79", "O117": "H119 1.00, H118 1.07, Si112 1.75", "H118": "O117 1.07"}, "bader_charges_e": {"O98": -1.45, "H102": 0.47, "Si112": 3.03, "H114": -0.53, "O117": -1.44, "H118": 0.68}, "gap_eV": {"r²SCAN+rVV10": 5.49, "HSE06-D3(BJ)": 6.3}, "dipole_e_Å": -0.04}, {"state": "the path's end", "is": "a minimum", "energy_eV": -1.35, "lengths_Å": {"Si112–O117": 1.64, "H118–O98": 0.98, "H102–H114": 0.75, "O117–H118": 1.81, "O98–H102": 2.68, "Si112–H114": 3.74}, "stiff_vibrations_per_cm": [2318, 3438, 3545, 3742, 4339], "bonded_neighbours_Å": {"O98": "H118 0.98, Si74 1.62", "H102": "H114 0.75", "Si112": "H113 1.46, O105 1.61, O117 1.64, O115 1.64", "H114": "H102 0.75", "O117": "H119 0.98, Si112 1.64", "H118": "O98 0.98"}, "bader_charges_e": {"O98": -1.51, "H102": -0.01, "Si112": 3.09, "H114": 0.02, "O117": -1.53, "H118": 0.69}, "gap_eV": {"r²SCAN+rVV10": 6.7, "HSE06-D3(BJ)": 7.79}, "dipole_e_Å": 0.03}, {"state": "the surface after the step", "is": "a minimum", "lengths_Å": {"Si112–O117": 1.64, "H118–O98": 0.98, "O117–H118": 1.82}, "stiff_vibrations_per_cm": [2318, 3447, 3546, 3749], "bonded_neighbours_Å": {"O98": "H118 0.98, Si74 1.62", "Si112": "H113 1.46, O105 1.61, O117 1.64, O115 1.64", "O117": "H119 0.98, Si112 1.64", "H118": "O98 0.98"}, "bader_charges_e": {"O98": -1.48, "Si112": 3.09, "O117": -1.49, "H118": 0.66}, "gap_eV": {"r²SCAN+rVV10": 6.71, "HSE06-D3(BJ)": 7.79}, "band_edges_from_the_vacuum_eV": {"r²SCAN+rVV10": {"highest_filled": -8.19, "lowest_empty": -1.48}, "HSE06-D3(BJ)": {"highest_filled": -9.1, "lowest_empty": -1.31}}, "dipole_e_Å": -0.03}, {"state": "the leaving gas", "is": "a molecule of H₂", "lengths_Å": {"H102–H114": 0.74}, "stiff_vibrations_per_cm": [4379], "bonded_neighbours_Å": {"H102": "H114 0.74", "H114": "H102 0.74"}, "bader_charges_e": {"H102": -0.03, "H114": 0.03}, "homo_lumo_gap_eV": {"r²SCAN+rVV10": 10.86, "HSE06-D3(BJ)": 11.46}}]}, "structures": {"about": "Positions in Å of the reacting groups and the atoms that hold them, with the vacuum along +z. The slab is periodic in its plane, so two bonded atoms may be printed a cell apart. The minima and saddles are r²SCAN+rVV10's.", "the path's start": "Si74 1.26 10.54 12.35; O98 1.35 11.13 13.87; H102 1.19 12.07 14.01; O105 4.98 11.67 14.29; Si112 5.84 11.08 15.55; H113 7.14 11.81 15.57; H114 5.09 11.28 16.79; O115 6.22 9.49 15.32; O117 3.26 9.64 15.63; H118 2.64 10.18 15.12; H119 3.42 8.87 15.07", "the saddle": "Si74 1.25 10.53 12.41; O98 1.39 10.93 13.97; H102 2.18 11.63 14.53; O105 5.06 11.72 14.26; Si112 4.33 10.89 15.46; H113 4.29 11.48 16.80; H114 2.92 11.96 15.15; O115 5.49 9.67 15.65; O117 3.16 9.65 15.08; H118 2.28 10.01 14.59; H119 3.56 8.85 14.63", "the path's end": "Si74 1.30 10.53 12.38; O98 1.41 11.15 13.87; H102 1.77 12.57 16.12; O105 5.05 11.77 14.31; Si112 4.84 10.67 15.48; H113 4.81 11.37 16.76; H114 2.17 13.12 16.41; O115 6.00 9.51 15.43; O117 3.43 9.87 15.28; H118 2.05 10.71 14.47; H119 3.52 9.04 14.78"}, "notes_on_the_results": {"doubts": ["The path's start lies 0.45 eV above the adsorbed complex. No path up to it was converged, so a higher saddle may lie there. Or a much easier way may start from that complex."]}, "run_times": ["search for the lowest product with the learned potential PET-MAD and D3(BJ), 3 runs (119 to 145 atoms): 664 to 1,107 s each on 16 vCPUs (AMD EPYC).", "first guesses at the step's saddles with the learned potential PET-MAD and D3(BJ), 3 runs (119 to 145 atoms): 526 to 804 s each on 16 vCPUs (AMD EPYC).", "relaxations with a learned potential, and not DFT, 4 runs (116 to 129 atoms): 30 to 61 s each on one shared H100.", "checks of the proposed structures with the learned potential PET-MAD and D3(BJ), 4 runs (119 to 145 atoms): 40 to 256 s each on 8 vCPUs (AMD EPYC).", "search for the step's paths with the learned potential PET-MAD and D3(BJ) (119 atoms): 3,144 s on 16 vCPUs (Intel Xeon).", "searches for saddles and their ends with a learned potential, and not DFT, 3 runs (119 atoms): 22 to 135 s each on one shared H100.", "single points of a molecule or a capped cluster in HSE06-D3(BJ), ωB97M-V, r²SCAN+rVV10, in a triple-zeta basis, in PySCF, 7 runs (2 to 16 atoms): 5 to 98 s each on 8 vCPUs (AMD EPYC, Intel Xeon).", "CCSD(T) of a molecule or a capped cluster in a triple-zeta basis, with MP2 in a quadruple-zeta one, in PySCF, 7 runs (2 to 16 atoms): 4 to 233 s each on 8 vCPUs (AMD EPYC, Intel Xeon)."]}